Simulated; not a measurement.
{"formula": "Dy3CoAlS7", "space_group": "P6_3", "property": "effective masses", "method": {"name": "r²SCAN without spin–orbit coupling or phonons, as the bare bands' conductivity masses, averaged over each edge's carriers at 300 K", "program": "Our DFT code and BoltzTraP2 26.3.1", "known_error": "We have no test on magnets or on bands as narrow as its electrons' and holes', whose masses depend strongly on the functional, and whose real carriers often hop as small polarons."}, "notes": ["A carrier's mass is the harmonic mean over directions.", "The distance to the next band is the least at one k-point, among the states within 0.1 eV of the edge.", "The masses are averaged over magnetic domains.", "Real 4f levels, which are left out, can lie within the gap, and then take the place of a band edge.", "The moments are held in their order, which a real crystal may have lost at 300 K. Another order, even of nearly the same energy, can halve or double a heavy mass.", "The remaining notes are on the crystal's structure and ground state.", "Dy is calculated as trivalent, with its 4f electrons held in the core, so their moment and levels are left out. Its PAW file is pslibrary's, regenerated with an added f projector that was set by agreement with VASP.", "r²SCAN can choose the wrong magnetic order, or give one to a crystal that really has none."], "caution": "Some of these results are doubtful; see the notes after them.", "structure": {"cell": {"a": 9.568, "c": 6.14}, "sites": [["Dy", "6c", 0.1558, 0.3776, 0], ["Co", "2a", 0, 0, 0.3279], ["Al", "2b", "1/3", "2/3", 0.4256], ["S", "2b", "1/3", "2/3", 0.7885], ["S", "6c", 0.0902, 0.5683, 0.2709], ["S", "6c", 0.1026, 0.2358, 0.5924]], "relaxed_in": "r²SCAN", "starting_structure": "a calculated one from the Materials Project"}, "values": {"electron_mass_mₑ": 7.2, "electron_masses_by_direction_mₑ": {"in the ab plane": 23, "along c": 3.0}, "electron_density_of_states_mass_mₑ": 4.2, "effective_density_of_conduction_states_at_300_K_per_cm3": 2.2e+20, "distance_to_the_next_conduction_band_of_its_spin_eV": 0.49, "hole_mass_mₑ": 4.8, "hole_masses_by_direction_mₑ": {"in the ab plane": 11, "along c": 2.3}, "hole_density_of_states_mass_mₑ": 4.5, "effective_density_of_valence_states_at_300_K_per_cm3": 2.4e+20, "distance_to_the_next_valence_band_of_its_spin_eV": 0.01}, "ground_state": {"method": "r²SCAN", "program": "our DFT code", "energy_above_hull_meV_per_atom": 27, "magnetic_order_without_4f_moments": "antiferromagnetic", "kind_of_order_is_decided_in_this_method": false}, "notes_on_the_results": {"notes": ["The gap of these bands, 0.65 eV, is well under HSE06's, 1.85, but HSE06 can overstate the gaps of such compounds, so either may be the nearer.", "The magnetic cell is twice as large as the crystal's primitive cell. That folds the bands, so the next band can be the same one, brought from another wavevector.", "The remaining notes are on the crystal's structure and ground state.", "In its magnetic order, a distortion shifts atoms by up to 0.02 Å, which is averaged out in the structure that is given.", "Without a U, the gap in r²SCAN of a compound with moments on an open d shell can be several times too narrow."]}, "run_times": {"this_property": ["Our DFT code, r²SCAN single point with band energies, 7 runs (48 atoms, 40 k-points, spin-polarised): from 1.7 min (bands at 21 k-points) to 8.8 min (bands at 160 k-points) on 16 vCPUs (AMD EPYC), summing to 42 min.", "BoltzTraP2, band interpolation and Boltzmann transport (48 atoms, 16 bands, 338 irreducible k-points): 5 s on 4 vCPUs (AMD EPYC).", "Together these used 11 vCPU-hours."]}}